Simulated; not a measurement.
{"material": "amorphous Hf₅₀Al₃₀Ta₂₀ oxide", "family": "amorphous high-κ oxides", "design": {"base": "Hf", "second": "Al", "second_percent": 30, "third": "Ta", "third_percent": 20, "fourth": null, "fourth_percent": 0, "nitrogen": 0}, "nominal_atomic_percent": {"Al": 10.17, "Hf": 16.95, "O": 66.1, "Ta": 6.78}, "method": "One cell of this glass, which learned potentials quenched from the melt and DFT then relaxed. One cell's values scatter about the glass's. Springs kept the hot anions from pairing. So fast a quench leaves more disorder than a real glass has, and the composition may really crystallise or unmix. VASP then calculated the cells in r²SCAN+rVV10 at one k-point, without spin. A cell counts as relaxed if no force is over 0.15 eV/Å. A learned potential proposes how the ions follow a strain or a field, and directions in which it slides are pinned. That can leave one cell's modulus a fifth too high. The moduli are Voigt's averages, an upper bound. Neighbours are counted within 1.32 times the cation's usual distance to its three nearest anions, and their means are over the cations. The mean bond length averages each kind of bond's median. The formation energy is from the elements' crystals and molecules, whose runs had their own cutoff and k-meshes, with no correction. The electrons' responses are plain r²SCAN's. The spectrum is of independent electrons on a finer mesh, with the empty bands raised by HSE06's shift. Tauc's line is fitted where α is 30,000 to 200,000 per cm, and no gap is given where it ends well below the cells' lowest transitions. The index is at 633 nm, from ε∞ in a finite field, with that spectrum's dispersion.", "check_against_measurements": {"summary": "Against measurements on dense films and bulk glasses of oxides and oxynitrides, this method's mean error, and its root-mean-square error in a change, were: density 1% low and 5% (45 cases); Young's modulus 18% low and 21% (29 cases); index 1% high and 3% (34 cases); dielectric constant κ 3% low and 37% (76 cases); Tauc gap 13% low and 23% (31 cases, and 1 with no value). Over amorphous materials of all sorts, they were 1% high and 2% for 50 bond lengths, and 1% high and 13% for 53 coordination numbers. No formation energy or thermal conductivity was compared.", "properties": {"density": {"bar": "met", "least_change_taken_as_resolved": "12%"}, "Young's modulus": {"bar": "missed, with an error in a change of 21% (23% among films), against a bar of 11% and 64% for predicting no change", "least_change_taken_as_resolved": "26%"}, "refractive index": {"bar": "missed, with an error in a change of 4.1% among films, against a bar of 3.5% and 19% for predicting no change", "least_change_taken_as_resolved": "7%"}, "dielectric constant κ": {"bar": "missed, with an error in a change of 37% (45% among films), against a bar of 15% and 90% for predicting no change", "least_change_taken_as_resolved": "57%"}, "Tauc gap": {"bar": "missed, with an error in a change of 23%, against a bar of 9% and 39% for predicting no change", "least_change_taken_as_resolved": "26%"}, "mean bond length": {"bar": "missed, with an error in a change of 2.7% among films, against a bar of 2% and 22% for predicting no change", "least_change_taken_as_resolved": "4%"}, "mean coordination number": {"bar": "missed, with an error in a change of 13% (15% among films), against a bar of 10% and 69% for predicting no change", "least_change_taken_as_resolved": "17%"}}}, "atoms_in_the_cell": {"Al": 11, "Hf": 17, "O": 68, "Ta": 7}, "density_g_per_cm3": 7.451, "youngs_modulus_gpa": 110.318, "mean_coordination": 5.514, "mean_bond_length_angstrom": 1.995, "formation_energy_ev_per_atom": -3.413, "static_dielectric_constant": 16.538, "refractive_index": 1.984, "tauc_gap_ev": 5.176, "bulk_modulus_gpa": 86.883, "shear_modulus_gpa": 42.813, "electronic_dielectric_constant": 3.825, "hse06_gap_between_levels_at_gamma_ev": 5.286, "failures": [], "structure_from_the_learned_potential": {"cubic_cell_side_angstrom": 10.814, "positions_angstrom": {"Al": [[8.011, 7.337, 3.225], [2.994, 10.74, 0.693], [2.095, 3.154, 2.16], [4.788, 8.448, 8.363], [5.712, 1.486, 0.341], [7.865, 2.271, 9.269], [7.566, 8.318, 7.426], [0.998, 5.746, 10.642], [5.624, 3.849, 8.254], [0.919, 4.107, 5.945], [6.45, 4.933, 3.092]], "Hf": [[5.668, 2.872, 5.118], [10.055, 4.957, 2.826], [10.773, 1.652, 3.484], [4.941, 8.582, 3.264], [9.161, 10.575, 8.218], [1.451, 8.824, 9.04], [2.271, 7.842, 1.34], [2.083, 3.008, 9.387], [6.375, 6.091, 5.893], [7.905, 2.473, 1.966], [10.55, 8.915, 3.725], [4.215, 4.507, 0.733], [8.805, 2.914, 5.94], [3.058, 5.695, 7.558], [2.992, 5.495, 4.239], [4.544, 1.044, 8.465], [2.223, 8.617, 5.641]], "O": [[8.411, 8.878, 8.784], [1.396, 0.639, 0.777], [8.581, 1.904, 7.672], [9.739, 6.961, 2.865], [2.797, 1.184, 5.829], [5.667, 8.489, 9.878], [7.229, 4.025, 9.03], [5.757, 7.437, 4.585], [0.952, 4.985, 4.205], [4.623, 1.548, 4.09], [7.391, 1.513, 5.143], [0.1, 10.37, 9.447], [8.785, 0.759, 9.898], [5.461, 5.666, 1.876], [2.461, 1.135, 8.57], [5.66, 3.18, 0.774], [7.198, 4.061, 6.073], [3.168, 7.645, 8.358], [10.809, 7.867, 7.931], [0.955, 7.457, 10.441], [7.531, 6.419, 10.654], [6.603, 3.213, 3.325], [1.901, 5.021, 9.296], [5.072, 5.247, 7.337], [6.293, 1.483, 9.458], [10.456, 0.209, 6.761], [4.107, 3.434, 9.134], [3.381, 4.157, 2.753], [3.218, 6.852, 5.894], [0.763, 8.846, 2.085], [5.162, 4.863, 4.587], [1.873, 9.81, 7.213], [9.667, 5.447, 8.993], [9.224, 3.062, 3.738], [0.195, 2.554, 10.052], [10.307, 5.233, 0.642], [2.639, 9.286, 10.633], [6.856, 0.929, 1.492], [9.533, 0.079, 4.013], [1.043, 5.685, 6.986], [4.767, 5.95, 10.265], [6.791, 7.921, 2.076], [7.767, 9.895, 6.558], [2.97, 7.416, 3.393], [3.858, 9.564, 4.83], [1.122, 2.936, 7.518], [0.377, 3.351, 2.227], [7.639, 5.824, 4.061], [9.905, 4.568, 6.199], [4.699, 10.095, 7.828], [9.659, 1.232, 1.716], [0.469, 7.844, 5.166], [5.965, 7.679, 7.284], [2.241, 5.822, 1.099], [8.459, 2.989, 0.023], [1.991, 1.695, 3.149], [8.5, 8.689, 4.22], [8.312, 6.858, 6.671], [3.565, 10.331, 2.325], [4.341, 8.052, 1.365], [5.335, 2.407, 7.118], [2.784, 4.297, 5.928], [0.277, 2.329, 5.385], [6.253, 10.096, 3.788], [1.333, 10.25, 4.4], [4.214, 0.77, 10.61], [8.165, 4.668, 1.792], [2.651, 3.104, 0.523]], "Ta": [[3.183, 0.395, 4.038], [10.076, 6.271, 7.368], [7.746, 10.459, 4.739], [5.825, 7.237, 0.406], [8.56, 4.915, 10.54], [1.309, 1.064, 6.903], [10.539, 0.981, 0.019]]}}, "structure_relaxed_by_dft": {"cubic_cell_side_angstrom": 10.821, "positions_angstrom": {"Al": [[8.019, 7.337, 3.22], [2.984, 10.769, 0.689], [2.099, 3.159, 2.168], [4.793, 8.462, 8.363], [5.72, 1.475, 0.337], [7.874, 2.274, 9.27], [7.58, 8.328, 7.429], [1.01, 5.762, 10.651], [5.626, 3.849, 8.261], [0.929, 4.099, 5.962], [6.41, 4.95, 3.13]], "Hf": [[5.664, 2.869, 5.12], [10.066, 4.951, 2.822], [10.78, 1.647, 3.474], [4.947, 8.579, 3.268], [9.174, 10.583, 8.22], [1.463, 8.842, 9.042], [2.268, 7.864, 1.342], [2.069, 3.002, 9.396], [6.382, 6.094, 5.911], [7.89, 2.492, 1.967], [10.543, 8.908, 3.74], [4.218, 4.502, 0.737], [8.81, 2.92, 5.932], [3.066, 5.695, 7.583], [2.988, 5.498, 4.256], [4.543, 1.063, 8.471], [2.232, 8.612, 5.624]], "O": [[8.424, 8.884, 8.791], [1.387, 0.661, 0.785], [8.592, 1.906, 7.671], [9.748, 6.962, 2.88], [2.805, 1.182, 5.824], [5.663, 8.492, 9.886], [7.232, 4.023, 9.028], [5.727, 7.418, 4.591], [0.959, 4.985, 4.215], [4.635, 1.547, 4.074], [7.391, 1.519, 5.14], [0.111, 10.393, 9.44], [8.786, 0.759, 9.905], [5.461, 5.666, 1.876], [2.459, 1.134, 8.578], [5.67, 3.172, 0.773], [7.205, 4.069, 6.065], [3.175, 7.655, 8.362], [0.018, 7.871, 7.938], [0.97, 7.473, 10.443], [7.535, 6.411, 10.665], [6.605, 3.235, 3.334], [1.917, 5.025, 9.317], [5.076, 5.247, 7.344], [6.299, 1.489, 9.462], [10.464, 0.188, 6.755], [4.098, 3.418, 9.126], [3.386, 4.162, 2.758], [3.207, 6.849, 5.907], [0.758, 8.863, 2.099], [5.155, 4.865, 4.598], [1.89, 9.812, 7.203], [9.687, 5.454, 8.987], [9.229, 3.057, 3.741], [0.183, 2.563, 10.056], [10.332, 5.243, 0.646], [2.639, 9.31, 10.643], [6.858, 0.927, 1.501], [9.545, 0.074, 4.023], [1.057, 5.668, 7.0], [4.762, 5.946, 10.266], [6.791, 7.919, 2.084], [7.778, 9.901, 6.559], [2.955, 7.436, 3.413], [3.867, 9.574, 4.829], [1.132, 2.94, 7.52], [0.382, 3.352, 2.233], [7.63, 5.834, 4.061], [9.915, 4.574, 6.192], [4.71, 10.113, 7.843], [9.651, 1.253, 1.726], [0.452, 7.843, 5.192], [5.977, 7.687, 7.293], [2.246, 5.839, 1.108], [8.463, 2.99, 0.016], [1.997, 1.706, 3.164], [8.495, 8.689, 4.224], [8.319, 6.868, 6.668], [3.553, 10.336, 2.312], [4.337, 8.045, 1.374], [5.346, 2.413, 7.118], [2.799, 4.292, 5.938], [0.282, 2.321, 5.383], [6.249, 10.097, 3.796], [1.343, 10.244, 4.4], [4.208, 0.79, 10.615], [8.201, 4.666, 1.786], [2.648, 3.112, 0.528]], "Ta": [[3.189, 0.393, 4.03], [10.096, 6.281, 7.352], [7.75, 10.465, 4.738], [5.827, 7.235, 0.406], [8.585, 4.919, 10.544], [1.315, 1.056, 6.899], [10.527, 0.986, 0.021]]}}, "run_times": ["melt and quench on the learned potential PET-MAD-S 1.6 (with VASP's single points, to correct its pressure), 6 runs (97 to 103 atoms): 4,983 to 5,946 s each on 4 vCPUs (AMD EPYC).", "r²SCAN+rVV10 relaxation in VASP, 6 runs (97 to 103 atoms): 362 to 530 s each on 16 vCPUs (AMD EPYC, Intel Xeon).", "r²SCAN response to a field in VASP, 4 runs (97 to 103 atoms): 1,754 to 2,431 s each on 16 vCPUs (AMD EPYC).", "r²SCAN+rVV10 force constants in VASP, 4 runs (97 to 103 atoms): 635 to 1,042 s each on 16 vCPUs (AMD EPYC).", "r²SCAN+rVV10 elastic constants in VASP, 6 runs (97 to 103 atoms): 769 to 1,203 s each on 16 vCPUs (AMD EPYC, Intel Xeon).", "HSE06 levels in VASP, 4 runs (97 to 103 atoms): 186 to 282 s each on 16 vCPUs (AMD EPYC).", "r²SCAN optical spectrum in VASP, 4 runs (97 to 103 atoms): 655 to 924 s each on 16 vCPUs (AMD EPYC)."]}